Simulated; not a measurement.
{"formula": "MgWO4", "space_group": "P2/c", "property": "point defect", "of": {"defect": "O vacancy", "site": ["O", "4g", 0.284, 0.3926, 0.0633]}, "method": {"name": "r²SCAN supercell at one k-point, searched from several starting structures in PBEsol, corrected for its size, and set against HSE06's band edges", "program": "VASP 6.6.1, with our DFT code for the band edges and the permittivity, and pydefect 0.10.1 for the correction", "known_error": "Seven anion vacancies' levels were 0.6 eV from measured ones on average; formation energies were 0.5 eV off for Schottky and Frenkel pairs, nearly all in halides, and a like calculation of neutral oxygen vacancies was 0.8 eV off."}, "notes": ["In such a compound of W, HSE06's gap may be too wide as well as too narrow, and the levels' depths err with it. The edges' error also passes into the formation energies of charged states, and of those with a shallow or localised carrier.", "The remaining notes are on the crystal's structure and ground state.", "In a wide-gap oxide of Ti, V, Nb, Ta, Mo or W, the gap in r²SCAN is typically 0 to 15% below the measured edge of absorption, by our tests."], "caution": "Some of these results are doubtful; see the notes after them.", "structure": {"cell": {"a": 4.685, "b": 5.687, "c": 4.923, "beta": 90.5}, "sites": [["Mg", "2e", 0, 0.1713, 0.25], ["W", "2f", 0.5, 0.6827, 0.25], ["O", "4g", 0.243, 0.1229, 0.5995], ["O", "4g", 0.284, 0.3926, 0.0633]], "relaxed_in": "r²SCAN", "starting_structure": "a measured one from the Crystallography Open Database"}, "values": {"host_band_gap_eV": 4.85, "stable_charges": [2, 1, 0], "further_charges_may_be_stable": true, "transition_levels": [{"charges": "+2/+1", "above_valence_band_eV": 3.12, "below_conduction_band_eV": 1.73}, {"charges": "+1/0", "above_valence_band_eV": 3.59, "below_conduction_band_eV": 1.25}], "formation_energy_with_fermi_level_at_valence_band_top_eV": {"+2": -4.5, "+1": -1.38, "0": 2.22}, "formation_energy_with_fermi_level_in_mid_gap_eV": 0.35, "growth_for_these_energies": {"favours_the_defect": "most", "chemical_potentials_from_elements_at_0_K_eV": {"O": -3.33}, "in_equilibrium_with": ["elemental W", "solid MgO from the Materials Project"]}, "opposite_growth": {"chemical_potentials_from_elements_at_0_K_eV": {"O": -1.1}, "in_equilibrium_with": ["O₂ gas at 1000 K and 1 bar"], "adds_to_formation_energy_eV": 2.23}, "unpaired_electrons": {"+2": 0, "+1": 1, "0": 0}, "capture_of_a_carrier": {"charge_before": 1, "captures": "hole", "zero_phonon_line_eV": 3.12, "relaxation_energy_eV": 1.2, "mean_phonon_energy_meV": 57, "huang_rhys_factor": 21.0, "classical_barrier_to_nonradiative_capture_eV": 0.77, "emission_peak_if_radiative_eV": 1.92, "emission_width_at_300_K_eV": 0.69}}, "ground_state": {"method": "r²SCAN", "program": "our DFT code", "energy_above_hull_meV_per_atom": 0, "magnetic_order": "none"}, "notes_on_the_results": {"notes": ["Charges from +2 to 0 were calculated, in a supercell of 96 atoms whose images lie 11.0 Å apart. There, at one mean-value k-point, away from Γ, VASP relaxed seven defect structures with PBEsol, and then, with r²SCAN, the best at each charge that the defect held. A relaxation stops, often at its first step in the second functional, once it is predicted to gain under 4 meV more in the first or 8 meV in the second, and that gain is counted. One that runs out of steps may have up to 50 meV left. The size correction (after Kumagai and Oba) uses a static permittivity of 10.9 to 18.2 by axis. Of two sites it is on the one that is lowest at a charge of +2, by 0.09 eV in PBEsol. Its other charges were started only there, and on another site its levels may differ.", "Aligned by the mean electrostatic potential, HSE06's valence-band top lies 0.75 eV below r²SCAN's, and its conduction-band bottom 0.42 eV above r²SCAN's, whose gap is 3.67 eV with the supercell's settings. These values leave out spin–orbit coupling, which narrows the ground state's gap by 0.02 eV. Unless it is said below, a deep level stays put while those edges move, so its depth changes by that edge's shift.", "At a charge of +2, its 2 nearest W (at first 1.90 to 2.14 Å away) move about 0.25 Å outwards, and its nearest Mg (at first 2.05 Å away) moves about 0.3 Å outwards. At a charge of +1, with one unpaired electron and 69% of the atoms' spin on one W, its 2 nearest W (at first 1.90 to 2.14 Å away) move about 0.15 Å outwards, and its nearest Mg (at first 2.05 Å away) moves about 0.25 Å outwards. At a charge of 0, its 2 nearest W (at first 1.90 to 2.14 Å away) move by under 0.05 Å on average, and its nearest Mg (at first 2.05 Å away) moves about 0.1 Å outwards.", "At a charge of +1 the defect can capture a hole from the valence-band top, which frees 3.12 eV. The atoms then move, by 3.5 amu^½ Å in mass-weighted distance, and give 1.20 eV to phonons, so the emission peaks at 1.92 eV. Of that relaxation, 0.31 eV is the correction for the cell's size, mostly for the ions' polarisation beyond it. The motion and its forces are only those within the cell. By the forces that set off that motion, the phonons' mean energy is 57 meV, and so the Huang–Rhys factor is 21. That makes the band 0.62 eV wide at half its height in the cold, and 0.69 eV at 300 K. The two states' parabolas cross 0.77 eV up, which is the classical barrier to capture without light. Any error in HSE06's gap passes into these energies. Stiff modes rule the phonons' mean energy, so the Huang–Rhys factor is a lower bound. The hole is taken from its band's edge, though by this method it first traps itself in this crystal, by 0.71 eV, which would lower the zero-phonon line by as much. In our tests in GaN, this method's emission peaks were 0.15 to 0.9 eV too low.", "No run was made at a negative charge, since the search stops where PBEsol shows no level of the defect's own for more electrons, so such a state isn't ruled out.", "O₂ is taken as no richer than at 1000 K and 1 bar, and all else is at 0 K. With the Fermi level less than 2.25 eV above the valence-band top its energy is below zero, so it would form until it had pushed the Fermi level back.", "The remaining notes are on the crystal's structure and ground state.", "Only estimates put some other structures of this formula higher, so one may still be lower. They rest partly on a stored DFT result in our DFT code's r²SCAN, and partly on a structure that a learned potential relaxed, and DFT didn't."]}, "run_times": {"this_property": ["Our DFT code, r²SCAN single point (12 atoms, 72 k-points): 5 s on 4 vCPUs (AMD EPYC).", "Our DFT code, HSE06 single point with band energies (12 atoms, 48 k-points, bands at 4 k-points): 36 s on 16 vCPUs (AMD EPYC).", "Our DFT code, r²SCAN single point with band energies (12 atoms, 160 k-points, bands at 4 k-points): 8 s on 4 vCPUs (AMD EPYC).", "Our DFT code, r²SCAN DFPT Γ-point phonons, permittivity and Born charges with their ground state (12 atoms, 72 k-points, further k-points of its own for the field's response): 18 s on 16 vCPUs (AMD EPYC).", "pydefect, finite-size charge corrections, 9 runs: 2 s each on 4 vCPUs (Intel Xeon), summing to 18 s.", "Its runs, timed or not, include those on the perfect crystal, and any on an element, but not those behind its hull of competing phases."]}}